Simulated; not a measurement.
{"step": "RuOF4* → RuF4* + O*", "covered_by": "F*, 12 in the cell, or 11.8 a nm²", "face": "Ru(0001)", "about": "Part of a network of reactions for the thermal atomic layer deposition of Ru on itself. The slab was cut from the crystal at rev-vdW-DF2's lattice (a = 2.711, c = 4.276 Å), and is 6.4 Å thick, with its lowest 50% of atoms held. In rev-vdW-DF2's tests of this slab with Cl, CO and an adatom, a finer k-mesh than the energies' moved an energy of adsorption by up to 0.01 eV (0.5%), a wider cell (where the site was the same) by 0.01 eV (0.6%), and more held layers by 0.07 eV (3.3%), where the percentages are of those energies' mean size.", "method": "Plane-wave PAW DFT in our DFT code. rev-vdW-DF2 made the structures and vibrations, from starts that learned potentials proposed, and r²SCAN+rVV10, optB88-vdW and RPBE are single points on those structures. optB88-vdW is close kin to rev-vdW-DF2, so their agreement shows little. RPBE has no dispersion, so it binds large fragments too weakly, to the slab and to each other. A star marks what is adsorbed. Energies are electronic, with no zero-point energy unless they say so. PET-MAD ran with D3 dispersion. The slab is Ru64, with its lowest 32 atoms held, in a cell of 1.02 nm² by 22.5 Å, with a dipole correction. Its k-mesh is 2×2 shifted for structures and 3×3 shifted for energies, which are extrapolated from a Gaussian smearing of 0.2 eV. Each energy had a search for lower electronic states. rev-vdW-DF2's also tested for a magnet, and the other methods have spin only where it found one. In a bond or a structure the slab's atoms are marked (s) and the layer's (l), and z is from the slab's highest atom under the layer alone. Atoms count as bonded within 1.22 times the sum of their covalent radii plus 0.1 Å, and hollows of different stacking aren't told apart. Wavenumbers are with the slab held still, so by the reduced mass the stretch of a bond to one of its atoms is too low, by up to about half where that atom is much the lighter. The layer is held still too, so the stretch of a heavy atom's bond to one of its light atoms can be several times too low. The layer's copies are spectators, and whatever the equation names is added to them. Every structure has that same count, which stay whole on the slab but are arranged anew, and its energy is taken against the layer alone, as its own search arranged it, which needn't be the lowest way. What is added can squeeze the spectators into the rest of a small cell, which can cost more than on a wide face at this coverage. Only a metal atom that is added, bare or in a complex, may bond to spectators, and not if one of its ligands is their like. Any other bond to one counts as another species, and so as another step. Whether such a layer would form, or last at a process's temperature, isn't tested here. Each reactant and product is at its lowest found, in a cell of its own with the whole layer. But RuOF4* was sought by landing the free molecule, so a lower form may lie behind a barrier. A path may pass through such a form, and the values still count from the given one.", "the_layer_alone_in_rev-vdW-DF2": {"copies_by_their_bonds": {"F to 3 Ru": 8, "F to 1 Ru": 4}}, "search": "The learned potential PET-MAD began 18 scans and 40 guesses with the bonds half made, tried tops in 112 further arrangements of the spectators, and refined the lowest. DFT tried 3 of its lowest paths, and a lower one may exist. Moves between sites, of the spectators too, are taken to be faster than the step.", "known_errors": ["Against 15 barriers of small molecules on Ru, Rh, Ir and NiAl, derived from measurements (three are those of functionals that match molecular beams, one of them RPBE), the mean absolute error was 0.41 eV (46% of the mean size) in rev-vdW-DF2, 0.50 (55%) in r²SCAN+rVV10, 0.35 (39%) in optB88-vdW and 0.16 (18%) in RPBE. On average rev-vdW-DF2 put the 7 from the gas 0.56 eV (77%) too low, the 5 splittings on the surface 0.29 eV (31%) too low and the 3 recombinations 0.28 eV (22%) too high. In rev-vdW-DF2, 29 differences between them of over 0.2 eV (0.87 on average) were 58% off, and 86% had the right sign. So rev-vdW-DF2 missed our pass mark (0.2 eV and 25%, with differences under 50% off and 85% right in sign). RPBE met it. Trends between faces are barely tested. No measured case had a halogen, a precursor or a large ligand, or was on Mo or a silicide.", "In all 26 whole reactions that were checked against tabulated enthalpies (of metal halides, carbonyls and RuO₄), all four methods put the way from the gaseous precursor to the film too far uphill, by a mean 1.6 to 1.9 eV a molecule (47% to 57% of the mean size). Their spread doesn't show this error, and how it's shared among the steps is unknown.", "That check is of clean faces. Among spectators only two values were checked, water's binding among O on Ru and CO's barrier to burning among O on Rh (with 0.44 of a layer, against the measured 0.5), and the mean absolute error was 0.18 eV (20% of the mean size) in rev-vdW-DF2, 0.33 (37%) in r²SCAN+rVV10, 0.18 (21%) in optB88-vdW and 0.27 (30%) in RPBE. These are too few for a pass.", "A lower arrangement may exist. A fragment that is no step's reactant has seldom had such a start.", "Of 161 random states and tops on covered faces, a search twice as long from another seed found one lower by over 0.1 eV for 29 (18%), by 1.12 eV at most, and only a higher one for 25. It found one for 1 of the 2 that had none.", "In 14 random cases with no spin in the narrower cells, VASP's r²SCAN+rVV10 gave the saddles' heights over their two ends within 0.008 eV of this program's on average (1.0% of their mean size), and 0.04 eV at worst."], "outcome": "The top is a saddle that was converged on DFT's forces, with a negative curvature along its mode. DFT relaxations from its two sides gave the structures before and after it. Those could stop at 0.05 eV/Å, so either may be a shelf and no true minimum.", "top_above_the_reactants_eV": {"covered": {"r²SCAN+rVV10": 0.45, "optB88-vdW": 1.29, "RPBE": 3.51}, "clean": {"rev-vdW-DF2": 0.06, "r²SCAN+rVV10": 0.02, "optB88-vdW": 0.05, "RPBE": 0.04}}, "top_above_the_free_molecule_eV": {"covered": {"r²SCAN+rVV10": 0.1, "optB88-vdW": 0.92, "RPBE": 3.61, "signs": "agree"}, "clean": {"rev-vdW-DF2": -4.55, "r²SCAN+rVV10": -5.38, "optB88-vdW": -4.64, "RPBE": -2.94}}, "rise_of_the_top_from_the_clean_face_eV": {"optB88-vdW": 5.56, "RPBE": 6.55, "signs": "agree"}, "rates": {"about": "By transition-state theory, at kT/h over the highest in free energy of the top and the two sides, with no tunnelling, diffusion or count of equivalent paths. Where two fragments meet, a constant is per site, and is to be multiplied by both coverages. The adsorbate's atoms vibrate harmonically on a rigid slab, with imaginary modes and those under 50 cm⁻¹ raised to that, which understates the entropy of what is loosely bound. They leave out the layer's own vibrations and the entropy of its arrangements. The products apart have no energy here, so no rise to them is counted.", "°C": [200, 300, 400], "forward": {"rev-vdW-DF2_zero_point_change_to_the_top_eV": 0.0, "rev-vdW-DF2_prefactor_over_the_top_at_300_°C_per_s": "9.1e+09", "log10_rate_constant_per_s": {"rev-vdW-DF2": [-2.5, -0.4, 1.1], "r²SCAN+rVV10": [5.2, 6.0, 6.6], "optB88-vdW": [-3.7, -1.3, 0.3], "RPBE": [-27.4, -20.9, -16.3], "range": [32.6, 26.9, 22.9], "range_without_RPBE": [8.9, 7.3, 6.3]}}, "from_the_gas": {"about": "Of an ideal gas that is trapped at every collision, and then either leaves or takes this step, on 15 sites a nm². It assumes a free way to where the path begins, which may be a ready hole in the layer, so the real chance may be orders of magnitude lower.", "collisions_per_site_and_s_at_10_Pa": [5800.0, 5300.0, 4900.0], "log10_chance_per_collision_if_the_way_in_is_free": {"rev-vdW-DF2": [-16.4, -14.5, -13.1], "r²SCAN+rVV10": [-7.4, -7.1, -6.8], "optB88-vdW": [-16.2, -14.4, -13.0], "RPBE": [-44.9, -38.0, -33.1], "range": [37.5, 30.9, 26.3], "range_without_RPBE": [9.0, 7.4, 6.3]}}}, "in_rev-vdW-DF2": {"apart": {"RuOF4*": "it lies clear of the slab", "O*": "O to 3 Ru"}, "along_the_path": {"before": {"eV_against_the_top_on_the_structures_mesh": -1.11, "parting_Ru1–O6_Å": 1.94, "bonded": "Ru to 3 Ru; F to 1 Ru (×3); O to 2 Ru"}, "top": {"eV_against_the_top_on_the_structures_mesh": 0.0, "parting_Ru1–O6_Å": 2.85, "bonded": "Ru to 3 Ru; F to 1 Ru (×3); O to 3 Ru"}, "after": {"eV_against_the_top_on_the_structures_mesh": -0.34, "parting_Ru1–O6_Å": 3.25, "bonded": "Ru to 3 Ru; F to 1 Ru (×3); O to 3 Ru"}}, "at_the_top": {"bonds_to_the_slab_Å": {"Ru1–Ru(s)": [2.6, 2.61, 2.63], "F2–Ru(s)": [2.11], "F3–Ru(s)": [2.21], "F4–Ru(s)": [2.12], "O6–Ru(s)": [1.93, 1.95, 2.02]}, "own_bonds_Å": {"Ru1–F2": 1.93, "Ru1–F3": 1.96, "Ru1–F4": 1.95, "Ru1–F5": 1.87}, "bader_charge_e": -1.37, "bader_charges_e": {"Ru1": 1.41, "F2": -0.49, "F3": -0.52, "F4": -0.53, "F5": -0.48, "O6": -0.76}, "work_function_eV": {"the_layer_alone": 7.5, "with_it": 7.8}, "wavenumbers_cm-1": "96i 99 110 143 145 156 181 224 293 318 324 407 496 523 532 538 586 629", "to_the_nearest_spectators_Å": ["F2–F(l) 2.36", "F4–F(l) 2.39", "O6–F(l) 2.43"], "structure_Å": "Ru1 0.00 0.00 2.09; F2 -0.38 1.89 2.08; F3 -1.96 0.07 2.04; F4 1.47 -1.28 2.10; F5 0.08 -0.08 3.95; O6 -1.25 -2.35 1.06; Ru(s) -1.48 -0.72 0.03; Ru(s) 1.29 -0.91 0.02; Ru(s) -0.13 1.57 0.00; Ru(s) -2.83 -3.16 0.11; Ru(s) 0.04 -3.30 -0.02; F(l) -1.49 3.95 1.78; F(l) 2.75 -3.27 1.80; F(l) -2.20 -4.54 1.56"}}, "notes": ["RuOF4* is bound differently on the clean face (Ru to 3 Ru; F to 1 Ru (×3); O to 2 Ru), so the two faces' values are of unlike states.", "In RPBE the reactant lies above the free molecule at this structure, so barriers and rates from that state mean little there."], "run_times": ["a search for a fragment's layers with the learned potential PET-MAD (88 atoms): 1,569 s on 16 vCPUs (AMD EPYC).", "anneals by molecular dynamics, and relaxations with a learned potential, and not DFT (76 atoms): 120 s on one shared H100.", "relaxations with a learned potential, and not DFT (76 atoms): 2 s on one shared H100.", "rev-vdW-DF2 relaxation of a slab in our DFT code, 4 runs (76 atoms): 44 to 110 s each on 16 vCPUs (AMD EPYC).", "rev-vdW-DF2 single point on a slab in our DFT code, with a search for lower electronic states, 3 runs (76 to 82 atoms): 32 to 321 s each on 16 vCPUs (AMD EPYC, Intel Xeon).", "a search for a fragment's poses with the learned potential PET-MAD (70 atoms): 624 s on 16 vCPUs (AMD EPYC).", "a search for a step's saddles with the learned potential PET-MAD, 2 runs (70 to 82 atoms): 1,238 to 1,322 s each on 16 vCPUs (AMD EPYC).", "a search for a fragment's poses among spectators with the learned potential PET-MAD (82 atoms): 760 s on 16 vCPUs (Intel Xeon).", "rev-vdW-DF2 search for a saddle and its ends in our DFT code, with the learned potential PET-MAD choosing the steps, 2 runs (82 atoms): 3,106 to 8,095 s each on 16 vCPUs (Intel Xeon).", "r²SCAN+rVV10 single point on a slab in our DFT code, with a search for lower electronic states, 2 runs (76 to 82 atoms): 122 to 165 s each on 16 vCPUs (AMD EPYC, Intel Xeon).", "optB88-vdW single point on a slab in our DFT code, with a search for lower electronic states, 2 runs (76 to 82 atoms): 39 to 109 s each on 16 vCPUs (AMD EPYC, Intel Xeon).", "RPBE single point on a slab in our DFT code, with a search for lower electronic states, 2 runs (76 to 82 atoms): 35 to 94 s each on 16 vCPUs (AMD EPYC, Intel Xeon).", "rev-vdW-DF2 relaxation of a held top in our DFT code, with the learned potential PET-MAD choosing the steps (82 atoms): 136 s on 16 vCPUs (AMD EPYC).", "rev-vdW-DF2 force constants of an adsorbate by finite differences in our DFT code (82 atoms): 1,078 s on 16 vCPUs (Intel Xeon)."]}